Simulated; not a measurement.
{"formula": "LaPdBi", "space_group": "P6_3mc", "property": "optical response and colour of a metal", "method": {"name": "r²SCAN+rVV10", "program": "dft", "known_error": "In our tests on 21 metals, its reflectance near 633 nm missed the measured one by 4 percentage points in the median, but by 19 to 28 in copper, TiN and AuAl₂, and in an earlier test by 38 in VN."}, "notes": ["The spectrum is that of independent particles, without local fields or spin–orbit coupling. The free electrons' damping isn't calculated, but taken as 0.1 eV. The transitions between bands are smeared by 0.1 eV, and their lifetimes, which would smooth peaks and dips, are left out.", "A reflectance is a flat surface's at normal incidence, and the colour is that of its mirror reflection in daylight. They and ε are means over polarisations. The film is free-standing and has that mean ε, and the sunlight is AM1.5G. The sphere is far smaller than the wavelength, and a value for a range is a mean over photon energy.", "r²SCAN+rVV10 misplaces the f levels of La, so the transitions from or to them are unreliable."], "caution": "Some of these results are doubtful; see the notes after them.", "structure": {"cell": {"a": 4.741, "c": 8.004}, "sites": [["La", "2a", 0, 0, 0], ["Pd", "2b", "1/3", "2/3", 0.1846], ["Bi", "2b", "1/3", "2/3", 0.7687]], "relaxed_in": "r²SCAN+rVV10", "starting_structure": "a calculated one from the Alexandria database"}, "values": {"unscreened_plasma_energy_of_free_electrons_eV": null, "polarisation_of_plasmon_and_onset": "none, as they are those of the mean ε", "lowest_plasmon_eV": null, "interband_onset_eV": null, "reflectance_percent": {"450 nm": 44, "550 nm": 57, "633 nm": 55, "650 nm": 54}, "permittivity_at_633_nm": {"ε1": 16, "ε2": 29}, "interband_ε2": {"0.5 eV": 11, "0.75 eV": 6.8, "1 eV": 6.3, "1.25 eV": 10, "1.5 eV": 15, "2 eV": 30, "3 eV": 14, "5 eV": 12}, "colour_CIELAB": {"L*": 79, "a*": -3, "b*": 11, "C*": 11}, "sunlight_absorbed_by_an_opaque_piece_percent": 52, "daylight_through_a_10_nm_film_percent": 19, "width_of_hyperbolic_range_eV": 0.0, "absorption_of_a_small_sphere_in_water_um2_per_um3": {"400 to 700 nm": 13, "700 to 1350 nm": 2.0}, "mean_interband_ε2_from_800_to_2500_nm": 9.3}, "ground_state": {"method": "r²SCAN+rVV10", "program": "dft", "energy_above_hull_meV_per_atom": 44, "magnetic_order": "none"}, "notes_on_the_results": {"notes": ["In this method it is a semimetal, whose few free carriers depend on how the Fermi level is smeared. Their plasma energy comes out about 0.9 eV (1.0 across c and 0.7 along c), which is too rough to count as a value, and the plasmon gets none either.", "Up to 8 eV, the mean ε₂ of the transitions between bands has local peaks of 30 at 2.0 eV and 13 at 3.9 eV. It is already over 1 at 0.3 eV, the lowest energy that is looked at, so no onset is given.", "At 633 nm, depending on the polarisation, it reflects 53% across c and 58% along c, a contrast of 4 points by the unrounded values.", "The absorption of a small sphere of it in water has no strong, clear peak between 0.5 and 5 eV, but rises to 45 μm² per μm³ by 5 eV. The sphere's plasmon needs ε₁ near −3.5 and a small ε₂.", "From 2.15 eV to 2.62 eV, ε₁ is negative for one polarisation and positive for another, and that is the widest of several such stretches. But to count as hyperbolic it has to be larger in size than ε₂ in both, and no such range is 0.05 eV wide. Within that stretch it comes nearest at 2.52 eV, where ε is 4.6 + 15i across c and −3.3 + 10i along c.", "The remaining notes are on the crystal's structure and ground state.", "The crystal lies 44 meV per atom above another structure of this formula, one from the Materials Project in space group F-43m."]}, "run_times": {"this_property": ["r²SCAN+rVV10 single point with independent-particle optics (6 atoms, 486 k-points, 123 bands, k·p interpolation between the k-points): 1.8 min on 4 vCPUs (Intel Xeon)."]}}